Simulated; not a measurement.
{"formula": "In2O3", "space_group": "Pnma", "property": "electronic permittivity and Born charges", "method": {"name": "HSE06 perturbation theory, with the ions held, on the structure from r²SCAN", "program": "dft", "known_error": "In our tests of HSE06 on 19 crystals without moments, the electronic permittivity was typically 2% from the measured one, and at worst 35% too low."}, "notes": ["Those differ slightly, which adds to the error of any difference between the runs, and can by itself fail a check.", "The indices and the reflectance, at normal incidence, hold well below the gap and above the vibrations, and the polarisability is by Clausius and Mossotti's relation. A single permittivity is a mean over directions, and the single index and the reflectance follow from the mean electronic permittivity. The principal indices are listed lowest first, and the birefringence is their spread.", "Tensors have x along a and y in the plane of a and b, and a Born tensor is that of the atom at its site's listed position, with a row for each direction of the field. An element's sites are numbered in the structure's order.", "The remaining notes are on the crystal's structure and ground state.", "The gap of an oxide of Zn, Cd, In or tetravalent Sn in r²SCAN is often half the real one."], "caution": "Some of these results are doubtful; see the notes after them.", "values": {"electronic_permittivity": 4.96, "refractive_index": 2.23, "principal_refractive_indices": [2.21, 2.229, 2.24], "birefringence": 0.03, "reflectance_below_the_gap": 0.145, "electronic_polarisability_Å3_per_formula_unit": 8.05, "electronic_permittivity_tensor": [[5.02, 0, 0], [0, 4.97, 0], [0, 0, 4.88]], "born_charges_e": [{"site": "In1", "mean": 3.62, "tensor": [[3.51, 0, -0.05], [0, 3.83, 0], [-0.25, 0, 3.53]]}, {"site": "In2", "mean": 3.45, "tensor": [[3.49, 0, 0.09], [0, 3.26, 0], [0.08, 0, 3.59]]}, {"site": "O1", "mean": -2.28, "tensor": [[-2.56, 0, -0.11], [0, -2.12, 0], [-0.23, 0, -2.15]]}, {"site": "O2", "mean": -2.38, "tensor": [[-2.24, 0, 0.3], [0, -2.47, 0], [0.28, 0, -2.43]]}, {"site": "O3", "mean": -2.41, "tensor": [[-2.2, 0, 0], [0, -2.5, 0], [-0.04, 0, -2.54]]}]}, "measured": ["Measured on In2O3 (bixbyite, Ia-3): electronic permittivity 4.6.", "Measured on In2O3 (Ia-3): electronic permittivity 4.5.", "Measured on In2O3 (Ia-3): refractive index 2.0778 (at 643.8 nm, minimum-deviation prism).", "Measured on In2O3 (cubic, Ia-3): refractive index 2.093 (at 589 nm).", "Measured on In2O3 (Ia-3): refractive index 1.958."], "structure": {"cell": {"a": 5.733, "b": 3.162, "c": 13.083}, "sites": [["In", "4c", 0.2022, 0.25, 0.1863], ["In", "4c", 0.2607, 0.25, 0.9465], ["O", "4c", 0.0181, 0.25, 0.4078], ["O", "4c", 0.1505, 0.25, 0.7766], ["O", "4c", 0.3802, 0.25, 0.5669]], "relaxed_in": "r²SCAN", "starting_structure": "a calculated one from the Open Quantum Materials Database"}, "ground_state": {"method": "r²SCAN", "program": "dft", "energy_above_hull_meV_per_atom": 223, "magnetic_order": "none"}, "notes_on_the_results": {"notes": ["The field's k-mesh was a little too coarse. So HSE06's response is corrected by two thirds of the change that r²SCAN shows from that mesh to a converged one, since HSE06's electronic permittivity changed by about that share in our tests. Uncorrected, the mean electronic permittivity is 4.86.", "Where the gap without exact exchange is narrow or closed, as it is here, HSE06's electronic permittivity can be far off.", "The structure's stability wasn't tested in HSE06. In r²SCAN a vibration at Γ is imaginary, at 133i cm⁻¹.", "The remaining notes are on the crystal's structure and ground state.", "The crystal lies 223 meV per atom above another structure of this formula, a measured one (COD 2310009) in space group Ia-3."]}, "run_times": {"this_property": ["HSE06 single point (20 atoms, 36 k-points): 46 s on 16 vCPUs (Intel Xeon).", "HSE06 DFPT permittivity and Born charges with their ground state (20 atoms, 36 k-points): 13 min on 32 vCPUs (Intel Xeon).", "r²SCAN DFPT permittivity and Born charges with their ground state (20 atoms, 36 k-points): 61 s on 16 vCPUs (AMD EPYC).", "r²SCAN DFPT permittivity and Born charges with their ground state (20 atoms, 100 k-points, 448-point k-mesh for the density and further k-points of its own for the field's response): 13 min on 4 vCPUs (Intel Xeon 6975P-C).", "Together these used 8.5 vCPU-hours."]}}